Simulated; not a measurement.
{"formula": "Sc2Te3", "space_group": "C2/c", "property": "relaxed structure and formation energy", "method": {"name": "r²SCAN+rVV10", "program": "dft"}, "notes": ["A learned potential took the relaxation's first steps, and DFT finished it. No distortion of lower symmetry was looked for, except any that an order of spins or orbitals brings, so the crystal may be unstable against one.", "The hull is built from a list of measured and predicted phases of these elements, in the same method. Most of those were relaxed by a learned potential and then loosely by DFT, which in a few left the potential's cell as it was.", "In our tests the cohesive energies of 22 transition metals missed by 0.4 eV per atom on average, and a compound carries its elements' errors in proportion.", "A label such as Sc1 counts that element's sites, in the structure's order.", "The formation energy is relative to hcp Sc (ferromagnetic in r²SCAN+rVV10, unlike the real metal; the moments lower that metal by about 40 meV per Sc atom) and trigonal Te.", "With spin–orbit coupling a gap in r²SCAN+rVV10 is usually too narrow, so it needn't be nearer the real one than the gap without."], "caution": "Some of these results are doubtful; see the notes after them.", "structure": {"cell": {"a": 7.188, "b": 12.359, "c": 7.095, "beta": 109.49}, "sites": [["Sc", "4e", 0, 0.25, 0.25], ["Sc", "4e", 0, 0.5861, 0.25], ["Te", "4c", 0.25, 0.25, 0], ["Te", "8f", 0.2468, 0.4162, 0.5005]], "relaxed_in": "r²SCAN+rVV10", "before_relaxation": {"source": "a calculated one from the Alexandria database", "space_group": "C2/c", "cell": {"a": 7.251, "b": 12.437, "c": 7.123, "beta": 109.59}, "sites": [["Sc", "4e", 0, 0.2503, 0.25], ["Sc", "4e", 0, 0.5862, 0.25], ["Te", "4c", 0.25, 0.25, 0], ["Te", "8f", 0.2461, 0.4161, 0.501]]}}, "values": {"formation_energy_eV_per_atom": -1.402, "energy_above_hull_meV_per_atom": 40, "cohesive_energy_eV_per_atom": 4.59, "band_gap_eV": 0.17, "gap_is_direct": false, "least_direct_gap_eV": 0.57, "density_g_per_cm3": 5.28, "volume_Å3_per_atom": 29.71, "magnetic_order": "none", "formation_energy_with_spin_orbit_eV_per_atom": -1.394, "band_gap_with_spin_orbit_eV": 0.0, "states_at_fermi_level_with_spin_orbit_per_eV_per_atom": 0.011, "dimensions_of_bonding": 3, "is_polar": false, "nearest_neighbours_Å": {"Sc–Te": 2.89}, "neighbours": {"Sc1": "6 Te (2 at 2.90 and 4 at 2.92 Å) [ScTe₆ octahedron]", "Sc2": "6 Te (4 at 2.89 and 2 at 2.93 Å) [ScTe₆ octahedron]", "Te1": "4 Sc (2 at 2.89 and 2 at 2.92 Å)", "Te2": "4 Sc at 2.89 to 2.93 Å"}, "lowest_mixture_of_other_formulas": [{"formula": "Sc5Te8", "space_group": "C2/m", "share_of_atoms": 0.65, "formation_energy_eV_per_atom": -1.357, "structure_is_from": "Alexandria"}, {"formula": "Sc3Te4", "space_group": "Pbam", "share_of_atoms": 0.35, "formation_energy_eV_per_atom": -1.455, "structure_is_by_analogy": true}], "energy_above_that_mixture_meV_per_atom": -11}, "measured": ["Measured on Sc2Te3 (phase not stated): cohesive energy 4.38 eV per atom (heats of formation).", "Measured on Sc2Te3 (hexagonal): density 5.29 g/cm³ (298 K).", "Measured on Sc2Te3 (Sc2Te3 type, rhombohedral, R-3m): density 5.26 g/cm³ (298 K).", "Measured on Sc2Te3 (Fddd): volume 29.41 Å³/atom (298 K, diffraction)."], "notes_on_the_results": {"notes": ["The values with spin–orbit coupling rest on a further run, with no atom moved. All the others leave it out. The states at the Fermi level that it has with the coupling are averaged over about 0.1 eV, and the mesh of k-points doesn't resolve so few.", "With a gap as narrow as this crystal's, r²SCAN+rVV10 can put the wrong valley lowest, as it does in Ge.", "Through its 6 Te, each Sc shares edges with 7 Sc, and corners with 4 Sc (Sc–Te–Sc 179 to 180°).", "The crystal lies 40 meV per atom above another structure of this formula, a measured one (COD 9008008) in space group Fddd. That structure has a formation energy of −1.442 eV per atom and 29.8 Å³ per atom, and is listed with 20 atoms in its primitive cell. On its own mesh of k-points, that structure's gap is 0.2 eV in r²SCAN+rVV10 (a full calculation, which looks between those k-points, may find it up to 1 eV narrower, or closed).", "No moments survive from a start with parallel spins.", "The band gap is indirect, from Γ to the zone-boundary point k = (0, 1, 0). The least direct gap lies at the zone-boundary point k = (0, 1, 0). Here k is in the reciprocal axes of the conventional cell.", "With spin–orbit coupling it has no gap, as the valence and conduction bands overlap by at least 0.09 eV.", "In r²SCAN+rVV10, a gap as narrow as this crystal's is often half the real one, or less."], "on_the_method": {"known_error": "On compounds with a large volume per atom in our tests, it missed measured formation enthalpies by 0.06 eV per atom and volumes by 1.7% on average. Its competing phases and elements may have used any of our builds. Put on one zero, their energies agreed within 0.13 meV per atom in nine of ten, but about one magnetic run in fifty ended in another state."}}, "run_times": {"relaxation_and_ground_state": ["The learned potential PET-MAD, first guess at the structure, which DFT may not use (10 atoms): 10 s on 4 vCPUs (AMD EPYC).", "r²SCAN+rVV10 single point, 4 runs (10 atoms, 36 k-points): from 8 s (light settings) to 17 s (spin-polarised) on 4 vCPUs (AMD EPYC), summing to 44 s.", "r²SCAN+rVV10 single point, 2 runs (10 atoms): 7 s (135 k-points) and 8 s (192 k-points) on 16 vCPUs (AMD EPYC).", "r²SCAN+rVV10 relaxation (10 atoms, 4×4×4 k-mesh, 5 steps): 10 s on 16 vCPUs (AMD EPYC).", "r²SCAN+rVV10 single point with band energies (10 atoms, 100 k-points, bands at 151 k-points): 14 s on 16 vCPUs (AMD EPYC).", "r²SCAN+rVV10 single point with band energies (10 atoms, 100 k-points, bands at 10 k-points): 14 s on 4 vCPUs (AMD EPYC).", "r²SCAN+rVV10+SOC single point with band energies (10 atoms, 36 k-points, bands at 10 k-points): 13 s on 16 vCPUs (AMD EPYC).", "r²SCAN+rVV10+SOC single point with density of states (10 atoms, 4×4×4 k-mesh, 8×8×8 k-mesh for the density of states): 40 s on 16 vCPUs (AMD EPYC).", "Together these used 29 vCPU-minutes."]}}